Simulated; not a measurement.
{"formula": "Ti4MoCu3", "space_group": "P4/mmm", "property": "magnetic moments under pressure", "method": {"name": "r²SCAN, from cells of slightly less and more volume with the shape and atoms relaxed, at 0 K", "program": "dft", "known_error": "In our tests of r²SCAN on three strongly magnetic metals, the net moment's fall with pressure was within 12% of the measured one in two of them, but three times too small in YFe₂, and in 29 crystals whose d ln m/d ln V was 1 or more, another meta-GGA found no magnetic order in half, and typically differed by a factor of two in the rest."}, "notes": ["The remaining notes are on the crystal's structure and ground state.", "r²SCAN can give a metal moments that are too large, or that the real one lacks, and can choose the wrong order."], "structure": {"cell": {"a": 3.136, "c": 12.013}, "sites": [["Ti", "2g", 0, 0, 0.1242], ["Ti", "2g", 0, 0, 0.3777], ["Mo", "1c", 0.5, 0.5, 0], ["Cu", "1d", 0.5, 0.5, 0.5], ["Cu", "2h", 0.5, 0.5, 0.2507]], "relaxed_in": "r²SCAN", "starting_structure": "a calculated one from the Alexandria database"}, "values": {"log_moment_slope_with_log_volume": 0.81, "hydrostatic_bulk_modulus_GPa": 142}, "ground_state": {"method": "r²SCAN", "program": "dft", "energy_above_hull_meV_per_atom": 45, "magnetic_order": "antiferromagnetic"}, "notes_on_the_results": {"notes": ["With 2% less and more volume (steps of 0.02 in ln V), and the shape and atoms relaxed, in the same magnetic order, the pressure changes by +2.97 and −2.72 GPa, which is a bulk modulus of 142 GPa. Each 1% of volume changes a by 0.29% and c by 0.41%.", "The integral of the spin density's size, which is 0.32 μB per atom, changes by −1.61% when squeezed and by +1.62% when stretched, so d ln m/d ln V is 0.81."]}, "run_times": {"this_property": ["r²SCAN relaxation in a fixed cell, 5 runs (16 atoms, 484 k-points, spin-polarised): from 56 s (2 steps) to 2.0 min (4 steps) on 16 vCPUs (Intel Xeon), summing to 7.3 min."]}}